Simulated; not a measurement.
{"formula": "PuFe2GeC", "space_group": "Cmcm", "property": "orbital make-up of the electronic states", "method": {"name": "r²SCAN, with Löwdin's projections of the states", "program": "our DFT code", "known_error": "In our tests on 61 crystals, our DFT code and VASP agreed within 0.05 eV on a centre and 1 point on a share nine times in ten, but another choice of orbitals often changes a share by 10 to 60% of itself, and typically moves a centre by 0.1 eV, or by 0.3 for an early metal's d and 0.7 for a metal's p."}, "notes": ["Our DFT code projects the states on free atoms' orbitals, made orthogonal by Löwdin's method, and our own script averages over energy, so counts and shares are approximate.", "A shell's centre is the mean energy of the middle 80% of its filled states, over all its element's atoms, and its marks are the means around their 10% and 90% points. Its count includes its share of the bonds, so a formally empty shell has one too.", "Energies are from the Fermi level, and states are counted down to −12 eV, or −17 for Pu 6d, Ge 4s, Ge 4p and C 2p. A shell may have gaps between its marks, so its centre is a mean and needn't be a level. Weight in a distant band can pull a mark far out, and the centre too.", "In reality the 5f states of Pu are much changed by spin–orbit coupling and by correlation, which are left out, so their figures are only a rough guide.", "Densities of states are of both spins, and are converged to about 5%, except beside narrow peaks and in dips. Those at the Fermi level are averaged over about 0.1 eV, so beside a steep edge they take in its tail.", "The rest of the states lies in shells that aren't named, such as most elements' outer s, or in no orbital, as between the atoms. Most metals' empty p shells aren't projected on, so their neighbours' counts and shares take in part of that weight.", "The d shell of Pu is wide enough to take in part of the neighbours' states, so its weight in the filled states and at the Fermi level can be too high.", "The remaining notes are on the crystal's structure and ground state.", "r²SCAN puts the magnetic metals Cr, Fe and Co too low in energy beside many of their compounds, so one that has been made can seem unstable, most of all where that element is among its competing phases.", "A partly filled 5f shell has several states in r²SCAN, and a calculation can end in one that is up to 0.1 eV per atom above the lowest, with another gap and another ranking of the magnetic orders. In our tests, r²SCAN's volumes for metals with moments on plutonium ran from 6% too small to 10% too large.", "The ground state's moments on plutonium are the spins alone, without the orbital moments that spin–orbit coupling brings. The real moments on plutonium, and their order, may be quite different, and in many such metals they vanish.", "DFT can miss strong correlation in the 5f bands of plutonium, so the real states at the Fermi level may be quite different.", "r²SCAN can give a metal moments that are too large, or that the real one lacks, and can choose the wrong order."], "structure": {"cell": {"a": 3.631, "b": 10.919, "c": 7.257}, "sites": [["Pu", "4c", 0, 0.4603, 0.25], ["Fe", "8f", 0, 0.1662, 0.0528], ["Ge", "4c", 0, 0.7351, 0.25], ["C", "4a", 0, 0, 0]], "relaxed_in": "r²SCAN", "starting_structure": "a calculated one from the Alexandria database"}, "values": {"filled_shells": {"Pu 6d": {"electrons_per_atom": 2.6, "centre_eV": null, "lower_mark_eV": null, "upper_mark_eV": -0.9}, "Pu 5f": {"electrons_per_atom": 5.2, "centre_eV": -1.33, "lower_mark_eV": -2.5, "upper_mark_eV": -0.3}, "Fe 3d": {"electrons_per_atom": 6.7, "centre_eV": -2.73, "lower_mark_eV": -4.7, "upper_mark_eV": -0.8}, "Ge 4s": {"electrons_per_atom": 1.3, "centre_eV": -9.49, "lower_mark_eV": -10.5, "upper_mark_eV": -5.5}, "Ge 4p": {"electrons_per_atom": 3.0, "centre_eV": -3.61, "lower_mark_eV": -5.6, "upper_mark_eV": -1.3}, "C 2p": {"electrons_per_atom": 3.1, "centre_eV": -3.36, "lower_mark_eV": -5.1, "upper_mark_eV": -1.2}}, "states_at_the_fermi_level_per_eV_per_atom": 0.94, "mean_states_per_eV_per_atom_in_ranges_from_the_fermi_level": {"−1.5 to 0 eV": 1.03, "−0.3 to 0 eV": 0.78, "0 to 0.3 eV": 1.12, "0 to 1.5 eV": 0.96}, "shares_at_the_fermi_level_percent": {"Pu 5f": 52, "Fe 3d": 32, "Pu 6d": 7, "Ge 4p": 4, "C 2p": 3, "the rest": 2}, "states_at_the_fermi_level_per_eV_per_atom_of_its_element": {"Pu 6d": 0.35, "Pu 5f": 2.41, "Fe 3d": 0.75, "Ge 4s": 0.013, "Ge 4p": 0.19, "C 2p": 0.13}}, "ground_state": {"method": "r²SCAN", "program": "our DFT code", "energy_above_hull_meV_per_atom": 49, "magnetic_order": "antiferromagnetic"}, "notes_on_the_results": {"notes": ["Part of Pu 6d lies far down, among the s bands, which pull its lower mark down to −10.4 eV, and can pull its centre too, which comes out at −4.03 eV, so neither is given as a value.", "Within 1.5 eV of the Fermi level the density of states, per eV and atom and averaged over about 0.1 eV, is highest (2.08) at the lower end of that range. Within 1.5 eV of the Fermi level it is lowest (0.56) at −0.35 eV."]}, "run_times": {"this_property": ["Our DFT code, r²SCAN single point with density of states (20 atoms, 200 k-points, 972-point k-mesh for the density of states, spin-polarised): 3.5 min on 32 vCPUs (AMD EPYC)."]}}